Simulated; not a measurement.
{"formula": "Ca(AsF6)F", "space_group": "P-1", "property": "spin–orbit splittings at the band edges", "method": {"name": "r²SCAN with spin–orbit coupling", "program": "dft", "known_error": "In our tests on 11 semiconductors with no atom heavier than tellurium, r²SCAN's split-off energies were typically 5% under the measured ones (in Carrier and Wei, arXiv:cond-mat/0403409), while its gaps are usually too narrow, and its spin splittings have had only one test against measurement (Sakano et al., arXiv:1205.3005)."}, "notes": ["The bands, and so the gap, were made self-consistent with spin–orbit coupling, with no atom moved.", "The crystal has an inversion, which with time reversal keeps every level twofold, so no band's spins are split.", "Coordinates of k are in the reciprocal axes of the conventional cell.", "The remaining notes are on the crystal's structure and ground state.", "The gap of a halide in r²SCAN is typically 25 to 35% too narrow, by our tests."], "values": {"r²SCAN_gap_without_the_coupling_eV": 5.87, "r²SCAN_gap_with_the_coupling_eV": 5.87, "valence_top_at": "zone-boundary point k = (0, 0.5, 0.5)", "conduction_bottom_at": "Γ", "valence_spin_splitting_meV": 0, "valence_spin_splitting_coefficient_α_eV_Å": 0, "conduction_spin_splitting_meV": 0, "conduction_spin_splitting_coefficient_α_eV_Å": 0}, "structure": {"cell": {"a": 4.507, "b": 7.399, "c": 7.159, "alpha": 75.01, "beta": 85.72, "gamma": 78.1}, "sites": [["Ca", "2i", 0.2203, 0.1572, 0.3344], ["As", "2i", 0.3224, 0.3141, 0.8113], ["F", "2i", 0.057, 0.1927, 0.9435], ["F", "2i", 0.0772, 0.5324, 0.8036], ["F", "2i", 0.1729, 0.3059, 0.5955], ["F", "2i", 0.2663, 0.9025, 0.593], ["F", "2i", 0.4119, 0.5635, 0.3111], ["F", "2i", 0.4314, 0.9023, 0.1898], ["F", "2i", 0.4622, 0.3114, 0.0337]], "relaxed_in": "r²SCAN", "starting_structure": "a guess, made by putting other elements into another crystal's structure, and relaxing or resizing it with learned potentials"}, "ground_state": {"method": "r²SCAN", "program": "dft", "energy_above_hull_meV_per_atom": 4, "magnetic_order": "none"}, "notes_on_the_results": {"notes": ["Without the coupling, neither edge is a threefold level that lies clear of the other bands, so no split-off energy is given."]}, "run_times": {"this_property": ["r²SCAN+SOC single point with band energies (18 atoms, 45 k-points, with a search for the band edges over many further k-points): 17 s on 16 vCPUs (AMD EPYC)."]}}